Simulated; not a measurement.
{"subject": "Segregation of Ti in place of Al to the Σ5 (210)[001] symmetric tilt boundary of Al3Sc (L12)", "series": ["Guests in place of Al at the Σ5 (210)[001] symmetric tilt boundary of Al3Sc (L12), in which the guest changes", "Ti in place of Al at the grain boundaries of Al3Sc (L12), in which the boundary changes"], "method": "Plane-wave PAW r²SCAN, at a cutoff of 360 eV, with no spin–orbit coupling, zero-point energy or entropy. The periodic cell has 168 sites and one guest for every 1.12 nm² of the boundary, 9.1 Å from its images. Its size is fixed, and its second boundary, whose atoms are held, is 13.2 Å away. The learned potential PET-MAD proposed forms at the boundary from 52 starts. r²SCAN relaxed 6 of those forms, mostly the likeliest to be lowest. The perfect crystal, in a cell of 108 sites, was searched likewise. Throughout, the perfect crystal included, the guest replaces one Al atom. It may prefer another sort of site, which isn't compared here. A guest beside a vacancy wasn't tried, and a large one may lie lower there. Relaxations ran to 0.015 eV/Å, looser than the program's default, on 3 k-points with a Gaussian smearing of 0.25 eV. Each energy is a single point on 18 k-points, at a smearing of 0.15 eV, with a search for lower electronic states, extrapolated to no smearing. In those the program solves a few k-points and interpolates to the rest, which isn't its default, and the search's trials take a coarser mesh. The other cells' meshes are about as dense. The other methods are such single points on r²SCAN's lowest structures, scaled to their own volume of Al3Sc: PBEsol (330 eV, lengths × 0.9961) and RPBE (330 eV, lengths × 1.0128). Neighbours are an element's atoms up to 1.25 times as far as its nearest. A Bader charge is left out where the program warned that the basins are ill-defined. A segregation energy is a form's energy less that of the guest's lowest form in the perfect crystal, so a negative one means that the boundary binds it. Whether the guest would dissolve or precipitate isn't tested.", "known_errors": "In our tests on 6 cases in conducting compounds, twice the area moved the lowest segregation energy by 0.03 eV on average (3% of the mean size, and at most 0.05 eV), and the change in the work of separation by 0.02 eV on average (2% of the mean size, and at most 0.03 eV). Harder searches on other potentials found a form over 0.05 eV lower, in the bulk or at the boundary, in 1 of 20 random cases, and on the faces in 1 of 20. The wider cells were of NiAl, RuAl and TiN, the searches were in those, ZrN and TaN, and neither had a silicide or an antisite.", "lab_check": "Too few measurements could be compared to pass or fail our segregation energies in conducting compounds. Against the only one, a loosely measured free energy in NiAl, r²SCAN bound the guest too strongly, by 438% of the measured size.", "clean_boundary": {"method": "r²SCAN", "crystal": "L12", "sigma": 5, "disorientation_deg": 36.87, "energy_J_m2": 0.9, "excess_volume_A": 0.41, "work_of_separation_J_m2": 2.28, "roomiest_hole_radius_A": 2.34, "roomiest_hole_radius_in_the_bulk_A": 2.04, "repeat_in_coincidence_cells": 1, "found_by": "A search of 1,721 trials on interatomic potentials, ranked by the learned PET-MAD, varied the grains' slide, the boundary's number of atoms and its repeat, at the crystal's composition. r²SCAN relaxed the lowest candidates, and this is the lowest of those that ended soundly, or the simplest that ties with it. Another form lies within 3% of its energy."}, "in_the_perfect_crystal": [{"form": "in place of Al", "r²SCAN": {"site_without_the_guest": {"neighbours": "4 Sc at a mean 2.89 Å and 8 Al at a mean 2.89 Å", "Voronoi_volume_A3": 17.1}, "guest_to_neighbours_A": {"Al": [2.86, 2.86, 2.86, 2.86, 2.86, 2.86, 2.86, 2.86], "Sc": [2.93, 2.93, 2.93, 2.93]}, "guest_Voronoi_volume_A3": 16.9, "largest_move_of_the_host_A": 0.05, "guest_Bader_charge_e": 0.7, "guest_Hirshfeld_moment_muB": 1.28}, "PBEsol": {"guest_Hirshfeld_moment_muB": 0.66}, "RPBE": {"guest_Hirshfeld_moment_muB": 1.03}}], "at_the_boundary": [{"form": "in place of Al, 1.9 Å from the plane", "such_places_per_nm2": 5.36, "r²SCAN": {"site_without_the_guest": {"neighbours": "8 Al at a mean 2.85 Å and 4 Sc at a mean 3.06 Å", "Voronoi_volume_A3": 17.5}, "guest_to_neighbours_A": {"Al": [2.74, 2.74, 2.76, 2.76, 2.81, 2.81, 2.89, 2.89], "Sc": [2.93, 2.97, 3.18, 3.28]}, "guest_Voronoi_volume_A3": 17.0, "largest_move_of_the_host_A": 0.08, "guest_Hirshfeld_moment_muB": 1.15, "segregation_energy_eV": -0.51}, "PBEsol": {"guest_Hirshfeld_moment_muB": 0.0}, "RPBE": {"guest_Hirshfeld_moment_muB": 0.81}}, {"form": "in place of Al, 2.9 Å from the plane", "such_places_per_nm2": 5.36, "r²SCAN": {"site_without_the_guest": {"neighbours": "8 Al at a mean 2.88 Å and 4 Sc at a mean 3.00 Å", "Voronoi_volume_A3": 17.5}, "guest_to_neighbours_A": {"Al": [2.76, 2.78, 2.81, 2.81, 2.85, 2.9, 2.9, 2.94], "Sc": [2.98, 2.98, 3.13, 3.14]}, "guest_Voronoi_volume_A3": 17.4, "largest_move_of_the_host_A": 0.09, "guest_Hirshfeld_moment_muB": 1.11, "segregation_energy_eV": -0.43}}, {"form": "in place of Al, 3.9 Å from the plane", "such_places_per_nm2": 5.36, "r²SCAN": {"site_without_the_guest": {"neighbours": "8 Al at a mean 2.90 Å and 4 Sc at a mean 2.88 Å", "Voronoi_volume_A3": 17.0}, "guest_to_neighbours_A": {"Al": [2.71, 2.85, 2.86, 2.87, 2.88, 2.88, 2.9, 2.9], "Sc": [2.91, 2.91, 2.95, 2.95]}, "guest_Voronoi_volume_A3": 16.9, "largest_move_of_the_host_A": 0.08, "guest_Hirshfeld_moment_muB": 1.15, "segregation_energy_eV": -0.33}}, {"form": "in place of Al, 3.8 Å from the plane (the tightest site)", "such_places_per_nm2": 5.36, "r²SCAN": {"site_without_the_guest": {"neighbours": "8 Al at a mean 2.86 Å and 4 Sc at a mean 2.94 Å", "Voronoi_volume_A3": 16.9}, "guest_to_neighbours_A": {"Al": [2.71, 2.72, 2.83, 2.83, 2.85, 2.85, 2.9, 2.9], "Sc": [2.91, 2.96, 2.97, 3.08]}, "guest_Voronoi_volume_A3": 16.7, "largest_move_of_the_host_A": 0.06, "guest_Hirshfeld_moment_muB": 1.12, "segregation_energy_eV": -0.32}}, {"form": "in place of Al, 0.2 Å from the plane (the roomiest site)", "such_places_per_nm2": 5.36, "r²SCAN": {"site_without_the_guest": {"neighbours": "6 Al at a mean 2.71 Å and 4 Sc at a mean 3.19 Å", "Voronoi_volume_A3": 18.8}, "guest_to_neighbours_A": {"Al": [2.55, 2.58, 2.68, 2.79, 2.79, 2.8], "Sc": [3.05, 3.06, 3.35, 3.35, 3.78, 3.79]}, "guest_Voronoi_volume_A3": 18.7, "largest_move_of_the_host_A": 0.16, "guest_Bader_charge_e": 0.63, "guest_Hirshfeld_moment_muB": 1.02, "segregation_energy_eV": -0.29}}, {"form": "in place of Al, 1.3 Å from the plane", "such_places_per_nm2": 5.36, "r²SCAN": {"site_without_the_guest": {"neighbours": "6 Al at a mean 2.77 Å and 4 Sc at a mean 2.91 Å", "Voronoi_volume_A3": 17.1}, "guest_to_neighbours_A": {"Al": [2.6, 2.73, 2.79, 2.82, 2.82, 2.89], "Sc": [2.88, 2.88, 2.98, 2.99]}, "guest_Voronoi_volume_A3": 17.6, "largest_move_of_the_host_A": 0.13, "guest_Hirshfeld_moment_muB": 1.46, "segregation_energy_eV": 0.26}}], "lowest_form": {"segregation_energy_eV": {"r²SCAN": -0.51, "PBEsol": -0.52, "RPBE": -0.47}, "agreement": "The methods agree on the sign. In r²SCAN, PBEsol and RPBE the boundary binds the guest. They span 0.05 eV, or 10% of the largest."}, "cohesion": {"method": "The cell is parted at the weakest cut that was found for the clean boundary (others may be as weak) by 13 Å of vacuum, with a dipole correction, and relaxed. The change in the work of separation is the guest's energy on the faces less that in its lowest form at the boundary (Rice and Wang's measure), so a positive one strengthens it and a negative one embrittles it. This is ideal brittle parting, with no plasticity, and it matters only as far as the guest gathers there. r²SCAN relaxed 3 of the potential's forms on the faces.", "lab_check": "Too few measurements could be compared to pass or fail our changes to cohesion in conducting compounds. r²SCAN had the right sign for 0 of 2 guests that mechanical tests find to strengthen NiAl's boundaries, or for 2 of 2 with the guest left where the cut finds it. No other compound was checked.", "with_the_guest_in_its_lowest_form_on_or_just_under_either_face": {"form": "in place of Al, 1.6 Å beneath the outermost plane of a face that ends in Al", "r²SCAN": {"site_without_the_guest": {"neighbours": "8 Al at a mean 2.85 Å and 3 Sc at a mean 2.96 Å", "Voronoi_volume_A3": 18.5}, "guest_to_neighbours_A": {"Al": [2.72, 2.72, 2.74, 2.74, 2.89, 2.89, 2.95, 2.95], "Sc": [2.92, 2.98, 3.09]}, "guest_Voronoi_volume_A3": 18.5, "largest_move_of_the_host_A": 0.08, "guest_Bader_charge_e": 0.79, "guest_Hirshfeld_moment_muB": 0.83, "change_in_work_function_eV": -0.05, "segregation_energy_eV": -0.22}, "PBEsol": {"guest_Hirshfeld_moment_muB": 0.0}, "RPBE": {"guest_Hirshfeld_moment_muB": 0.31}, "change_in_work_of_separation_eV_per_guest": {"r²SCAN": 0.29, "PBEsol": 0.22, "RPBE": 0.26}, "at_this_coverage": {"r²SCAN": {"J_m2": 0.04, "percent_of_the_clean_work": 1.8}}, "agreement": "The methods agree on the sign. In r²SCAN, PBEsol and RPBE it raises the work of separation of the boundary. They span 0.07 eV, or 24% of the largest."}, "with_the_guest_left_where_that_cut_finds_it": "the same form"}, "structure": {"about": "The lowest form at the boundary, relaxed in r²SCAN, in Å, from the guest outwards. The boundary is normal to z.", "cell": [[12.26, 0.0, 0.0], [0.0, 9.138, 0.0], [0.0, 0.0, 26.415]], "atoms": "Ti 0.00 0.00 0.00; Al 2.01 -1.71 0.75; Al -2.01 -1.71 0.75; Al 1.97 0.74 1.79; Al -1.97 0.74 1.79; Al -2.02 1.76 -0.83; Al 2.02 1.76 -0.83; Al -2.02 -0.93 -1.84; Al 2.02 -0.92 -1.85; Sc 0.00 0.88 -2.80; Sc 0.00 -2.81 -0.96; Sc 0.00 2.96 1.18; Sc 0.00 -1.60 2.86; Al 0.00 3.57 -1.81; Al 4.08 -0.01 0.10; Al -4.08 -0.01 0.10; Al 0.00 -1.86 -3.70; Al -2.05 -0.09 4.27; Al 2.05 -0.09 4.27; Al -2.06 2.84 3.27; Al 2.06 2.84 3.27; Al -2.07 -3.82 2.21; Al 2.07 -3.82 2.21; Al 2.06 4.45 -0.25; Al -2.06 4.45 -0.25; Al 2.05 2.71 -3.63; Al -2.05 2.71 -3.63; Sc -4.10 0.87 -2.74; Sc 4.10 0.87 -2.74; Sc 4.09 -2.77 -0.94; Al 2.05 -0.04 -4.59; Al -2.05 -0.04 -4.59; Sc -4.09 -2.77 -0.94; Al 2.05 -3.66 -2.80; Al -2.05 -3.66 -2.80; Sc -4.11 2.91 1.15; Sc 4.11 2.91 1.15; Sc 4.10 -1.63 2.88; Sc -4.10 -1.63 2.88; Sc 0.00 1.82 4.97; Al 4.09 3.59 -1.81; Al -4.09 3.59 -1.81; Al 0.00 1.80 -5.51; Al -4.08 -1.86 -3.68; Al 4.08 -1.86 -3.68; Al 0.00 -0.95 5.83; Al -2.04 -2.75 4.87; Al 2.05 -2.75 4.87; Al 0.00 -4.56 3.92; Al -6.13 -1.73 0.75; Al 6.13 0.73 1.80; Al 6.13 1.79 -0.84; Sc 0.00 4.54 -4.58; Al -6.13 -0.95 -1.86; Sc 0.00 -0.93 -6.45; Al -2.04 -2.77 -5.55; Al 2.04 -2.77 -5.55; Sc -4.09 1.82 4.99; Sc 4.09 1.82 4.99; Al 4.09 1.80 -5.49; Al -4.09 1.79 -5.49; Al -2.04 0.91 6.82; Al 2.04 0.91 6.82; Al -4.08 -0.95 5.84; Al 4.09 -0.95 5.84; Al -2.04 3.64 5.89; Al 2.05 3.64 5.89; Al -4.09 4.57 3.94; Al 4.09 -4.57 3.94; Al -6.13 -0.08 4.27; Al -6.13 2.82 3.28; Al -6.13 -3.84 2.21; Al 6.13 4.46 -0.25; Al -2.04 3.61 -6.38; Al 2.04 3.61 -6.38; Al -6.13 2.71 -3.64; Sc -4.09 4.54 -4.59; Sc 4.09 4.54 -4.59; Al -2.04 0.88 -7.31; Al 2.04 0.88 -7.31; Al -6.13 -0.03 -4.59; Al 6.13 -3.67 -2.79; Sc 0.00 -3.69 6.75; Sc 4.09 -0.93 -6.45; Sc -4.09 -0.93 -6.45; Al -2.04 -1.85 7.66; Al 2.04 -1.85 7.66; Al 0.00 2.72 7.71; Al 0.00 -3.66 -7.37; Al -6.13 -2.75 4.87; Sc 0.00 -0.02 8.61; Sc 0.00 2.71 -8.23; Al -6.13 -2.77 -5.54; Sc -4.09 -3.69 6.76; Sc 4.09 -3.69 6.76; Al -2.04 -1.86 -8.33; Al 2.05 -1.86 -8.33; Al -4.08 2.72 7.72; Al 4.08 2.72 7.72; Al -4.09 -3.66 -7.36; Al 4.09 -3.66 -7.36; Al -6.13 0.91 6.83; Al -6.13 3.64 5.90; Al 0.00 -0.05 -9.27; Sc -4.09 -0.02 8.62; Sc 4.09 -0.02 8.62; Al -6.13 3.61 -6.38; Sc -4.09 2.71 -8.22; Sc 4.09 2.71 -8.22; Al 6.13 0.88 -7.31; Al 0.00 -2.76 9.51; Al -2.04 1.81 9.57; Al 2.04 1.81 9.57; Al -2.04 4.55 8.61; Al 2.04 4.55 8.61; Al -6.13 -1.85 7.66; Al -4.09 -0.05 -9.27; Al 4.09 -0.05 -9.27; Al -2.04 -4.53 -8.94; Al 2.05 -4.53 -8.94; Al -2.04 1.70 -9.93; Al 2.04 1.70 -9.93; Al -6.13 -1.86 -8.33; Al -2.04 -0.95 10.41; Al 2.04 -0.95 10.41; Al -4.08 -2.77 9.51; Al 4.09 -2.77 9.51; Sc 0.00 -2.97 -10.32; Sc 0.00 3.64 10.47; Al -2.04 -0.78 -10.98; Al 2.04 -0.78 -10.98; Al 0.00 0.91 11.39; Sc -4.09 -2.97 -10.32; Sc 4.09 -2.97 -10.32; Al -6.13 1.81 9.57; Al -6.13 4.55 8.62; Al -6.13 -4.53 -8.94; Al -6.13 1.70 -9.93; Sc 4.09 3.64 10.47; Sc -4.09 3.64 10.47; Al 2.04 -3.68 11.34; Al -2.04 -3.68 11.34; Al -6.13 -0.95 10.41; Al -4.09 0.91 11.39; Al 4.09 0.91 11.39; Sc 0.00 1.59 -12.07; Al -2.04 3.79 -11.41; Al 2.04 3.79 -11.41; Sc 0.00 -1.86 12.25; Al -6.13 -0.78 -10.98; Al 2.04 2.71 12.36; Al -2.04 2.71 12.36; Sc -4.09 1.59 -12.07; Sc 4.09 1.59 -12.07; Al -2.04 -2.87 -12.46; Al 2.04 -2.87 -12.46; Sc -4.09 -1.86 12.25; Sc 4.09 -1.86 12.25; Al -2.04 0.04 12.97; Al 2.04 0.04 12.97; Al 6.13 -3.68 11.34; Al -6.13 3.79 -11.41; Al 0.00 4.52 -13.12; Al 6.13 2.71 12.36; Al -6.13 -2.87 -12.46; Al -6.13 0.04 12.97; Al -4.09 4.52 -13.12; Al 4.09 4.52 -13.12"}, "run_times": ["relaxations with the learned potential PET-MAD, which propose the guest's sites, 3 runs (108 to 168 atoms): 67 to 263 s each on 16 vCPUs (AMD EPYC, Intel Xeon).", "r²SCAN relaxation, 23 runs (108 to 168 atoms): 44 to 684 s each on 8 vCPUs (AMD EPYC, Intel Xeon).", "r²SCAN single point, with a search for lower electronic states, in the DFT code, 2 runs (108 atoms): 219 to 449 s each on 8 vCPUs (AMD EPYC).", "r²SCAN single point, with a search for lower electronic states, in the DFT code, 12 runs (108 to 168 atoms): 19 to 53 s each on one H200.", "PBEsol stresses of the perfect crystal, for its lattice, in the DFT code (4 atoms): 5 s on 16 vCPUs (AMD EPYC).", "PBEsol single point, with a search for lower electronic states, in the DFT code, 4 runs (108 to 168 atoms): 17 to 29 s each on one H200.", "PBEsol single point, with a search for lower electronic states, in the DFT code (108 atoms): 105 s on 8 vCPUs (AMD EPYC).", "RPBE stresses of the perfect crystal, for its lattice, in the DFT code (4 atoms): 5 s on 16 vCPUs (AMD EPYC).", "RPBE single point, with a search for lower electronic states, in the DFT code, 5 runs (108 to 168 atoms): 17 to 32 s each on one H200.", "RPBE single point, with a search for lower electronic states, in the DFT code (108 atoms): 114 s on 8 vCPUs (AMD EPYC).", "r²SCAN single point, with a search for lower electronic states, in the DFT code, 5 runs (168 atoms): 27 to 36 s each on one H100.", "PBEsol single point, with a search for lower electronic states, in the DFT code (168 atoms): 27 s on one H100."]}